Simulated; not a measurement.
{"material": "LaSi on AlGaAs₂(001)", "family": "semiconductors under one contact", "design": {"semiconductor": "AlGaAs2", "face": "(001)", "contact": "LaSi"}, "name": "LaSi on AlGaAs₂(001)", "semiconductor": "AlGaAs2", "semiconductor_face": "(001)", "contact": "LaSi", "contact_structure": "FeB type", "contact_space_group": "Pnma", "spin": "none, so any magnetic order is left out", "terminating_element": null, "segregated_element": null, "method": "Periodic cells of alternating semiconductor and contact, each with two interfaces and its own orientation of the contact, which takes the strain. The learned potential PET-MAD chose each cell's endings and arrangement. Our DFT code then relaxed all but the semiconductor's middle in r²SCAN (PAW, 480 eV). A barrier joins r²SCAN's Fermi level to the bulk's HSE06 band edges through the electrostatic potential in that middle, with spin–orbit coupling in the valence edge. It and the interface energy are means of the cell's two interfaces. The interface energy is against the bulk semiconductor and the strained contact, whose strain energy is the learned potential's, at the chemical potentials given, which are in the middle of any range that is left free, and against the pure element for any added atoms. That with no reservoir has each cell at the potentials that favour it least, of those that the two crystals allow with the difference between the two mixed elements held as given. A relaxation has settled once its forces are under 0.12 eV/Å and the next step promises under 0.03 eV, or once they are under 0.35 eV/Å and two steps have gained under 0.03 eV.", "check_against_measurements": {"summary": "The calculated electron barriers were compared with 84 published values, for cleanly laid metals and a few silicides on 16 semiconductors, and their difference between two semiconductors under one contact was 0.42 eV off (root mean square), or 0.38 eV without two partly finished cases. Diamond, SiC, GaN and ZnO were then set aside, as their barriers had been 0.6 to 1.2 eV off in separate checks of changing the contact, and on the other eleven it was 0.30 eV off, against 0.58 eV for predicting none, with barriers that were 0.16 eV too low on average, and nearly 0.4 eV on ZnS, ZnTe and CdTe. The difference between two contacts on one III–V crystal was worse than predicting none, and so was that between two nitrides or other such compounds on Si or Ge. On Ge, counting a later comparison, six of the seven contacts that were calculated under 0.35 eV measure 0.49 to 0.60. The ordered alloys, InAs, GaSb, AlSb, AlP, BP, BAs, BeTe, CdSe, the polar faces of CdS, compound contacts on any of these but Si and Ge, hole barriers, interface energies and the effect of changing the face are unchecked.", "properties": {"electron barrier": {"bar": "missed, with an error in a change of 0.42 eV, against a bar of 0.40 and 1.50 for predicting no change, once two partly finished cases are counted", "least_change_taken_as_resolved": "0.45 eV"}}, "failed": {"a barrier's change between two contacts on one III–V crystal": "an error in a change of 0.22 eV, against a bar of 0.40 and 0.17 for predicting no change", "a barrier's change between two nitrides or other such compounds on Si or Ge": "an error in a change of 0.36 eV, against a bar of 0.40 and 0.26 for predicting no change"}}, "notes": ["arsenic's chemical potential is against its layers as r²SCAN relaxed them, which lie much further apart than in grey arsenic", "every interface is clean and at 0 K; the search lets the outer 3 to 4 Å of each crystal mix, which for a reactive metal can take up most or all of the contact, as that may be only 11 Å thick", "the search is short and can miss the lowest arrangement, and the barriers have no image lowering or band bending", "the k-mesh is shifted to leave out the zone's centre, so states at a band's very edge aren't sampled; a negative barrier means that the Fermi level lies in the band, and its size is rough", "VASP supplied the band edges' small steps from the k-mesh to the true extrema, and the spin–orbit shift", "the two mixed elements' chemical potentials differ as the energies of formation of AlAs and GaAs do, or as nearly as the contact allows", "AlGaAs₂ is an ordered crystal, which stands for the alloy with equal parts", "a parent compound's calculated gap is 0.2 to 0.4 eV too narrow, so this crystal's is probably narrower than the real alloy's"], "caution": "Some of these results are doubtful; see the notes after them.", "electron_barrier_eV": 0.5, "hole_barrier_eV": 1.23, "hse06_band_gap_eV": 1.74, "interface_energy_J_per_m2": -0.46, "interface_energy_with_no_reservoir_J_per_m2": 0.31, "values_are": "means over the cells", "cells_without_a_result": 0, "barrier_standard_error_eV": 0.12, "barrier_standard_error_is": "from the difference between a cell's two interfaces", "chemical_potentials_against_the_elements_eV": {"Al": -0.79, "Ga": -0.45, "As": -0.45, "La": -0.8, "Si": -0.8}, "cells": [{"contact_face": "(100)", "contact_strains_percent": [0.1, -0.8], "area_angstrom2": 96.7, "formula": "Al24As54Ga24La40Si32", "electron_barrier_eV": 0.57, "hole_barrier_eV": 1.17, "interface_energy_J_per_m2": -0.48, "k_mesh": [4, 2, 1], "largest_force_eV_per_angstrom": 0.084, "relaxation_settled": true, "thickest_mixed_layer_angstrom": 0.0, "contact_atoms": 72, "contact_atoms_over_3.6_angstrom_from_the_semiconductors": 56, "structure_from_the_learned_potential": {"lattice_angstrom": [[8.029, 0.0, 0.0], [0.0, 12.044, 0.0], [-2.008, 5.05, 43.539]], "species": ["Si", "Si", "Si", "Si", "Si", "Si", "Si", "Si", "La", "La", "La", "La", "La", "La", "La", "La", "As", "As", "As", "As", "As", "As", "Al", "Al", "Al", "Al", "Al", "Al", "As", "As", "As", "As", "As", "As", "Ga", "Ga", "Ga", "Ga", "Ga", "Ga", "As", "As", "As", "As", "As", "As", "Al", "Al", "Al", "Al", "Al", "Al", "As", "As", "As", "As", "As", "As", "Ga", "Ga", "Ga", "Ga", "Ga", "Ga", "As", "As", "As", "As", "As", "As", "Al", "Al", "Al", "Al", "Al", "Al", "As", "As", "As", "As", "As", "As", "Ga", "Ga", "Ga", "Ga", "Ga", "Ga", "As", "As", "As", "As", "As", "As", "Al", "Al", "Al", "Al", "Al", "Al", "As", "As", "As", "As", "As", "As", "Ga", "Ga", "Ga", "Ga", "Ga", "Ga", "As", "As", "As", "As", "As", "As", "La", "La", "La", "La", "La", "La", "La", "La", "Si", "Si", "Si", "Si", "Si", "Si", "Si", "Si", "La", "La", "La", "La", "La", "La", "La", "La", "Si", "Si", "Si", "Si", "Si", "Si", "Si", "Si", "La", "La", "La", "La", "La", "La", "La", "La", "Si", "Si", "Si", "Si", "Si", "Si", "Si", "Si", "La", "La", "La", "La", "La", "La", "La", "La"], "cartesian_positions_angstrom": [[4.018, 5.783, -15.928], [0.003, 5.783, -15.928], [4.02, 11.618, -15.514], [0.005, 11.618, -15.514], [2.011, 0.976, -15.168], [6.025, 0.977, -15.168], [2.01, 7.046, -15.2], [6.025, 7.046, -15.199], [2.013, 3.965, -14.594], [6.027, 3.967, -14.59], [2.015, 10.1, -13.66], [6.029, 10.1, -13.659], [4.019, 1.625, -12.78], [0.004, 1.625, -12.78], [4.016, 6.362, -12.754], [8.03, 6.362, -12.754], [2.007, 4.02, -11.583], [6.022, 4.019, -11.581], [2.006, 8.081, -11.361], [6.021, 8.081, -11.361], [2.009, 12.013, -11.332], [6.024, 12.013, -11.332], [2.01, 2.044, -9.946], [6.024, 2.044, -9.945], [2.007, 6.015, -9.948], [6.022, 6.015, -9.947], [6.024, 10.037, -9.881], [2.01, 10.037, -9.881], [0.002, 2.031, -8.54], [4.017, 2.031, -8.54], [4.014, 6.008, -8.542], [0.0, 6.008, -8.542], [0.002, 10.039, -8.497], [4.017, 10.039, -8.497], [0.002, 12.044, -7.093], [4.016, 12.044, -7.093], [0.001, 8.037, -7.09], [4.016, 8.037, -7.09], [4.017, 4.019, -7.088], [0.002, 4.019, -7.088], [6.024, 0.011, -5.677], [6.024, 4.016, -5.676], [6.024, 8.019, -5.676], [2.01, 0.011, -5.677], [2.01, 4.016, -5.676], [2.009, 8.019, -5.675], [6.022, 10.037, -4.256], [6.022, 2.007, -4.256], [6.022, 6.022, -4.256], [2.007, 10.037, -4.256], [2.007, 2.007, -4.256], [2.007, 6.022, -4.256], [0.0, 10.037, -2.844], [0.0, 2.007, -2.844], [0.0, 6.022, -2.844], [4.015, 10.037, -2.844], [4.015, 2.007, -2.844], [4.015, 6.022, -2.844], [0.0, 0.0, -1.422], [8.029, 4.015, -1.422], [8.029, 8.029, -1.422], [4.015, 12.044, -1.422], [4.015, 4.015, -1.422], [4.015, 8.029, -1.422], [6.022, 0.0, 0.0], [6.022, 4.015, 0.0], [6.022, 8.029, 0.0], [2.007, 0.0, 0.0], [2.007, 4.015, 0.0], [2.007, 8.029, 0.0], [6.022, 10.037, 1.411], [6.022, 2.007, 1.411], [6.022, 6.022, 1.411], [2.007, 10.037, 1.411], [2.007, 2.007, 1.411], [2.007, 6.022, 1.411], [0.0, 10.037, 2.822], [0.0, 2.007, 2.822], [0.0, 6.022, 2.822], [4.015, 10.037, 2.822], [4.015, 2.007, 2.822], [4.015, 6.022, 2.822], [0.0, 0.0, 4.245], [8.029, 4.015, 4.245], [8.029, 8.029, 4.245], [4.015, 12.044, 4.245], [4.015, 4.015, 4.245], [4.015, 8.029, 4.245], [6.023, -0.002, 5.688], [6.023, 3.974, 5.678], [6.022, 8.059, 5.676], [2.008, -0.003, 5.688], [2.008, 3.974, 5.678], [2.008, 8.059, 5.676], [2.005, 6.017, 6.998], [6.02, 6.017, 6.998], [2.005, 10.057, 7.114], [6.019, 10.057, 7.114], [2.005, 1.978, 7.125], [6.02, 1.978, 7.125], [4.012, 6.013, 8.379], [8.026, 6.013, 8.379], [8.026, 10.043, 8.556], [4.012, 10.043, 8.556], [8.027, 1.988, 8.573], [4.012, 1.988, 8.573], [8.028, 7.934, 9.843], [4.013, 7.934, 9.843], [8.028, 4.105, 9.86], [4.013, 4.105, 9.86], [4.013, 12.029, 10.033], [8.028, 12.029, 10.033], [6.02, 7.853, 11.316], [2.005, 7.852, 11.317], [6.02, 4.164, 11.343], [2.006, 4.164, 11.343], [6.018, 12.019, 11.63], [2.004, 12.019, 11.63], [4.009, 2.353, 12.639], [8.024, 2.353, 12.639], [4.012, 9.611, 12.679], [8.027, 9.611, 12.678], [6.023, 6.063, 13.734], [2.008, 6.063, 13.734], [6.022, 12.004, 14.602], [2.007, 12.004, 14.603], [6.019, 3.055, 15.164], [2.004, 3.055, 15.164], [6.023, 9.014, 15.142], [2.008, 9.013, 15.142], [8.03, 7.626, 15.519], [4.016, 7.626, 15.519], [4.014, 1.797, 15.882], [8.028, 1.797, 15.882], [8.027, 4.723, 16.937], [8.028, 10.619, 17.03], [4.012, 4.723, 16.937], [4.013, 10.618, 17.03], [2.009, 7.679, 18.058], [2.009, 1.69, 18.248], [6.023, 7.679, 18.058], [6.024, 1.69, 18.248], [2.007, 4.714, 19.361], [2.007, 10.706, 19.406], [6.022, 4.714, 19.361], [6.022, 10.706, 19.406], [8.028, 6.076, 19.899], [8.029, 0.016, 19.971], [4.014, 6.076, 19.899], [4.014, 0.016, 19.971], [8.029, 3.092, 21.189], [8.03, 9.065, 21.142], [4.015, 3.092, 21.189], [4.016, 9.065, 21.142], [2.008, 6.06, 22.339], [2.009, 0.072, 22.378], [6.023, 6.06, 22.339], [6.023, 0.072, 22.378], [2.009, 3.081, 23.626], [2.008, 9.037, 23.55], [6.023, 3.081, 23.626], [6.023, 9.037, 23.55], [8.03, 7.678, 24.104], [8.031, 1.72, 24.172], [4.016, 7.677, 24.104], [4.017, 1.72, 24.172], [8.031, 4.67, 25.473], [8.031, 10.723, 25.268], [4.016, 4.67, 25.473], [4.016, 10.723, 25.268], [2.009, 7.612, 26.476], [2.01, 1.74, 26.617], [6.024, 7.611, 26.476], [6.024, 1.74, 26.617]]}, "structure_relaxed_in_r2scan": {"lattice_angstrom": [[8.029, 0.0, 0.0], [0.0, 12.044, 0.0], [-2.009, 5.147, 43.821]], "species": ["Si", "Si", "Si", "Si", "Si", "Si", "Si", "Si", "La", "La", "La", "La", "La", "La", "La", "La", "As", "As", "As", "As", "As", "As", "Al", "Al", "Al", "Al", "Al", "Al", "As", "As", "As", "As", "As", "As", "Ga", "Ga", "Ga", "Ga", "Ga", "Ga", "As", "As", "As", "As", "As", "As", "Al", "Al", "Al", "Al", "Al", "Al", "As", "As", "As", "As", "As", "As", "Ga", "Ga", "Ga", "Ga", "Ga", "Ga", "As", "As", "As", "As", "As", "As", "Al", "Al", "Al", "Al", "Al", "Al", "As", "As", "As", "As", "As", "As", "Ga", "Ga", "Ga", "Ga", "Ga", "Ga", "As", "As", "As", "As", "As", "As", "Al", "Al", "Al", "Al", "Al", "Al", "As", "As", "As", "As", "As", "As", "Ga", "Ga", "Ga", "Ga", "Ga", "Ga", "As", "As", "As", "As", "As", "As", "La", "La", "La", "La", "La", "La", "La", "La", "Si", "Si", "Si", "Si", "Si", "Si", "Si", "Si", "La", "La", "La", "La", "La", "La", "La", "La", "Si", "Si", "Si", "Si", "Si", "Si", "Si", "Si", "La", "La", "La", "La", "La", "La", "La", "La", "Si", "Si", "Si", "Si", "Si", "Si", "Si", "Si", "La", "La", "La", "La", "La", "La", "La", "La"], "cartesian_positions_angstrom": [[4.016, 5.589, -15.964], [0.002, 5.589, -15.964], [4.016, 11.509, -15.638], [0.002, 11.509, -15.638], [2.009, 0.931, -15.317], [6.024, 0.931, -15.317], [2.009, 6.964, -15.209], [6.024, 6.964, -15.209], [2.009, 3.852, -14.486], [6.024, 3.852, -14.485], [2.009, 10.025, -13.753], [6.023, 10.025, -13.753], [4.016, 1.651, -12.893], [0.001, 1.651, -12.893], [4.016, 6.323, -12.78], [8.03, 6.323, -12.78], [2.009, 4.019, -11.488], [6.023, 4.019, -11.487], [2.008, 8.063, -11.365], [6.023, 8.063, -11.365], [2.008, 12.039, -11.401], [6.023, 12.039, -11.401], [2.008, 2.015, -9.936], [6.023, 2.015, -9.936], [2.008, 6.028, -9.912], [6.023, 6.028, -9.912], [6.023, 10.055, -9.937], [2.008, 10.055, -9.937], [0.001, 2.018, -8.516], [4.015, 2.018, -8.516], [4.015, 6.02, -8.507], [0.001, 6.02, -8.507], [0.001, 10.054, -8.52], [4.015, 10.054, -8.52], [0.0, 12.043, -7.094], [4.015, 12.043, -7.094], [0.0, 8.055, -7.1], [4.015, 8.055, -7.1], [4.015, 4.011, -7.086], [0.0, 4.011, -7.086], [6.022, 0.004, -5.671], [6.022, 4.016, -5.668], [6.022, 8.03, -5.676], [2.008, 0.004, -5.671], [2.008, 4.016, -5.668], [2.008, 8.03, -5.675], [6.022, 10.037, -4.256], [6.022, 2.007, -4.256], [6.022, 6.022, -4.256], [2.007, 10.037, -4.256], [2.007, 2.007, -4.256], [2.007, 6.022, -4.256], [0.0, 10.037, -2.844], [0.0, 2.007, -2.844], [0.0, 6.022, -2.844], [4.015, 10.037, -2.844], [4.015, 2.007, -2.844], [4.015, 6.022, -2.844], [0.0, 0.0, -1.422], [8.029, 4.015, -1.422], [8.029, 8.029, -1.422], [4.015, 12.044, -1.422], [4.015, 4.015, -1.422], [4.015, 8.029, -1.422], [6.022, 0.0, 0.0], [6.022, 4.015, 0.0], [6.022, 8.029, 0.0], [2.007, 0.0, 0.0], [2.007, 4.015, 0.0], [2.007, 8.029, 0.0], [6.022, 10.037, 1.411], [6.022, 2.007, 1.411], [6.022, 6.022, 1.411], [2.007, 10.037, 1.411], [2.007, 2.007, 1.411], [2.007, 6.022, 1.411], [0.0, 10.037, 2.822], [0.0, 2.007, 2.822], [0.0, 6.022, 2.822], [4.015, 10.037, 2.822], [4.015, 2.007, 2.822], [4.015, 6.022, 2.822], [0.0, 0.0, 4.245], [8.029, 4.015, 4.245], [8.029, 8.029, 4.245], [4.015, 12.044, 4.245], [4.015, 4.015, 4.245], [4.015, 8.029, 4.245], [6.022, 0.013, 5.664], [6.022, 4.003, 5.659], [6.022, 8.061, 5.652], [2.007, 0.013, 5.664], [2.007, 4.003, 5.659], [2.007, 8.061, 5.652], [2.007, 6.037, 7.016], [6.022, 6.037, 7.016], [2.007, 10.061, 7.086], [6.022, 10.061, 7.086], [2.007, 2.005, 7.099], [6.022, 2.005, 7.099], [4.014, 6.051, 8.4], [8.029, 6.051, 8.4], [8.029, 10.055, 8.502], [4.014, 10.055, 8.502], [8.029, 2.023, 8.518], [4.014, 2.023, 8.518], [8.029, 7.992, 9.865], [4.014, 7.992, 9.865], [8.029, 4.114, 9.855], [4.014, 4.114, 9.855], [4.014, 12.051, 9.954], [8.029, 12.051, 9.954], [6.021, 7.921, 11.336], [2.007, 7.921, 11.336], [6.022, 4.164, 11.313], [2.007, 4.164, 11.313], [6.022, 12.041, 11.513], [2.007, 12.041, 11.513], [4.014, 2.316, 12.677], [8.029, 2.316, 12.677], [4.014, 9.714, 12.744], [8.029, 9.714, 12.744], [6.022, 6.05, 13.733], [2.007, 6.05, 13.733], [6.021, 11.96, 14.491], [2.007, 11.96, 14.491], [6.022, 3.025, 15.154], [2.007, 3.024, 15.155], [6.022, 9.016, 15.222], [2.007, 9.016, 15.222], [8.029, 7.583, 15.596], [4.014, 7.583, 15.596], [4.014, 1.69, 15.92], [8.029, 1.69, 15.92], [8.029, 4.701, 16.948], [8.029, 10.645, 17.154], [4.014, 4.701, 16.948], [4.014, 10.645, 17.154], [2.007, 7.649, 18.151], [2.007, 1.666, 18.274], [6.022, 7.649, 18.151], [6.022, 1.666, 18.274], [2.007, 4.654, 19.432], [2.007, 10.656, 19.522], [6.022, 4.654, 19.432], [6.022, 10.656, 19.522], [8.029, 6.066, 19.996], [8.029, 0.044, 20.068], [4.014, 6.066, 19.996], [4.014, 0.044, 20.068], [8.029, 3.023, 21.302], [8.029, 9.023, 21.25], [4.014, 3.023, 21.302], [4.014, 9.023, 21.25], [2.007, 6.005, 22.443], [2.007, 0.024, 22.501], [6.022, 6.005, 22.443], [6.022, 0.024, 22.501], [2.007, 3.07, 23.752], [2.007, 9.058, 23.675], [6.022, 3.07, 23.752], [6.022, 9.058, 23.675], [8.029, 7.626, 24.221], [8.029, 1.666, 24.339], [4.014, 7.626, 24.221], [4.014, 1.666, 24.339], [8.029, 4.657, 25.61], [8.029, 10.695, 25.488], [4.015, 4.657, 25.61], [4.014, 10.695, 25.488], [2.007, 7.64, 26.591], [2.007, 1.709, 26.819], [6.022, 7.64, 26.591], [6.022, 1.709, 26.819]]}}, {"contact_face": "(001)", "contact_strains_percent": [0.1, -5.5], "area_angstrom2": 64.5, "formula": "Al16As36Ga16La24Si20", "electron_barrier_eV": 0.66, "hole_barrier_eV": 1.08, "interface_energy_J_per_m2": -0.3, "rough_electron_barriers_at_the_semiconductors_upper_and_lower_faces_from_the_field_in_its_middle_eV": [0.83, 0.49], "k_mesh": [4, 4, 1], "largest_force_eV_per_angstrom": 0.054, "relaxation_settled": true, "thickest_mixed_layer_angstrom": 1.7, "contact_atoms": 44, "contact_atoms_over_3.6_angstrom_from_the_semiconductors": 28, "structure_from_the_learned_potential": {"lattice_angstrom": [[8.029, 0.0, 0.0], [0.0, 8.029, 0.0], [1.974, 1.938, 41.903]], "species": ["La", "La", "Si", "Si", "Si", "La", "La", "As", "As", "As", "La", "La", "Al", "Al", "Al", "Al", "As", "As", "As", "As", "Ga", "Ga", "Ga", "Ga", "As", "As", "As", "As", "Al", "Al", "Al", "Al", "As", "As", "As", "As", "Ga", "Ga", "Ga", "Ga", "As", "As", "As", "As", "Al", "Al", "Al", "Al", "As", "As", "As", "As", "Ga", "Ga", "Ga", "Ga", "As", "As", "As", "As", "Al", "Al", "Al", "Al", "As", "As", "As", "As", "Ga", "Ga", "Ga", "Ga", "As", "As", "As", "As", "La", "La", "As", "La", "La", "Si", "Si", "Si", "Si", "Si", "La", "La", "La", "Si", "Si", "La", "Si", "Si", "La", "La", "La", "La", "Si", "Si", "Si", "Si", "La", "La", "La", "La", "Si", "Si", "Si", "Si", "La", "La"], "cartesian_positions_angstrom": [[2.019, 4.797, -14.736], [6.035, 4.942, -14.78], [4.135, 2.629, -14.774], [7.928, 2.628, -14.783], [6.031, 2.205, -13.408], [4.028, 7.978, -12.944], [8.031, 7.97, -12.966], [2.006, 1.981, -12.198], [2.009, 5.884, -12.068], [6.025, 5.918, -12.081], [-0.047, 3.831, -11.201], [4.065, 3.833, -11.201], [6.024, 1.365, -9.995], [2.014, 1.288, -9.815], [6.024, 6.801, -9.821], [2.012, 6.743, -9.785], [8.006, 2.024, -8.562], [4.044, 2.024, -8.558], [8.018, 6.006, -8.556], [4.034, 6.003, -8.554], [8.023, 4.016, -7.089], [4.027, 4.015, -7.085], [8.024, -0.003, -7.094], [4.027, -0.004, -7.093], [6.026, -0.001, -5.674], [6.026, 4.014, -5.672], [2.011, 0.002, -5.686], [2.01, 4.014, -5.688], [6.022, 6.022, -4.256], [6.022, 2.007, -4.256], [2.007, 6.022, -4.256], [2.007, 2.007, -4.256], [0.0, 6.022, -2.844], [0.0, 2.007, -2.844], [4.015, 6.022, -2.844], [4.015, 2.007, -2.844], [0.0, 0.0, -1.422], [0.0, 4.015, -1.422], [4.015, 0.0, -1.422], [4.015, 4.015, -1.422], [6.022, 0.0, 0.0], [6.022, 4.015, 0.0], [2.007, 0.0, 0.0], [2.007, 4.015, 0.0], [6.022, 6.022, 1.411], [6.022, 2.007, 1.411], [2.007, 6.022, 1.411], [2.007, 2.007, 1.411], [0.0, 6.022, 2.822], [0.0, 2.007, 2.822], [4.015, 6.022, 2.822], [4.015, 2.007, 2.822], [0.0, 0.0, 4.245], [0.0, 4.015, 4.245], [4.015, 0.0, 4.245], [4.015, 4.015, 4.245], [6.022, -0.002, 5.683], [6.022, 4.006, 5.687], [2.008, 0.002, 5.663], [2.007, 4.011, 5.681], [2.005, 6.033, 7.065], [6.019, 6.02, 7.086], [2.007, 1.995, 7.078], [6.02, 1.999, 7.101], [0.014, 6.024, 8.495], [3.995, 6.023, 8.496], [0.015, 1.992, 8.512], [3.996, 1.992, 8.514], [4.098, 8.009, 9.926], [-0.096, 8.011, 9.922], [0.023, 4.018, 9.906], [3.996, 4.019, 9.91], [6.018, -0.019, 11.455], [6.027, 4.026, 11.366], [2.009, 4.01, 11.466], [1.998, 8.013, 11.509], [7.952, 2.038, 12.93], [4.075, 2.046, 12.925], [6.005, 7.849, 14.572], [4.087, 5.954, 13.093], [-0.082, 5.951, 13.094], [6.0, 4.013, 14.628], [1.989, 4.053, 14.572], [3.969, 4.004, 15.959], [0.004, 4.002, 15.954], [1.996, 8.011, 13.892], [6.007, 1.77, 16.555], [6.004, 6.094, 17.019], [1.986, 6.039, 17.088], [3.968, 8.125, 18.22], [8.031, 8.13, 18.217], [1.995, 1.612, 16.324], [5.997, 8.671, 19.472], [1.984, 8.682, 19.457], [3.979, 3.082, 19.299], [8.014, 3.083, 19.293], [3.994, 6.843, 21.003], [-0.024, 6.839, 20.994], [5.994, 4.52, 21.171], [1.985, 4.526, 21.155], [3.989, 3.953, 22.462], [8.006, 3.95, 22.431], [5.996, 1.641, 22.479], [1.989, 1.642, 22.479], [6.011, 5.66, 24.114], [1.971, 5.661, 24.11], [3.988, 7.997, 24.193], [8.004, 7.998, 24.164], [5.965, 8.552, 25.529], [2.016, 8.555, 25.532], [3.991, 2.868, 25.596], [8.003, 2.835, 25.561]]}, "structure_relaxed_in_r2scan": {"lattice_angstrom": [[8.029, 0.0, 0.0], [0.0, 8.029, 0.0], [1.972, 1.916, 42.205]], "species": ["La", "La", "Si", "Si", "Si", "La", "La", "As", "As", "As", "La", "La", "Al", "Al", "Al", "Al", "As", "As", "As", "As", "Ga", "Ga", "Ga", "Ga", "As", "As", "As", "As", "Al", "Al", "Al", "Al", "As", "As", "As", "As", "Ga", "Ga", "Ga", "Ga", "As", "As", "As", "As", "Al", "Al", "Al", "Al", "As", "As", "As", "As", "Ga", "Ga", "Ga", "Ga", "As", "As", "As", "As", "Al", "Al", "Al", "Al", "As", "As", "As", "As", "Ga", "Ga", "Ga", "Ga", "As", "As", "As", "As", "La", "La", "As", "La", "La", "Si", "Si", "Si", "Si", "Si", "La", "La", "La", "Si", "Si", "La", "Si", "Si", "La", "La", "La", "La", "Si", "Si", "Si", "Si", "La", "La", "La", "La", "Si", "Si", "Si", "Si", "La", "La"], "cartesian_positions_angstrom": [[2.013, 4.832, -14.802], [6.036, 4.956, -14.894], [4.078, 2.63, -14.995], [7.984, 2.629, -15.02], [6.037, 2.226, -13.687], [3.988, 8.048, -13.156], [8.083, 8.042, -13.177], [2.01, 2.032, -12.124], [2.014, 5.926, -12.087], [6.033, 6.036, -12.157], [-0.088, 3.88, -11.273], [4.116, 3.88, -11.287], [6.018, 1.486, -9.995], [2.009, 1.295, -9.778], [6.021, 6.894, -9.855], [2.01, 6.743, -9.786], [8.004, 2.004, -8.526], [4.037, 2.007, -8.523], [7.996, 6.007, -8.578], [4.05, 6.005, -8.576], [8.019, 4.011, -7.1], [4.024, 4.011, -7.098], [8.024, -0.009, -7.083], [4.021, -0.009, -7.084], [6.022, -0.005, -5.666], [6.022, 4.017, -5.671], [2.008, -0.009, -5.67], [2.006, 4.021, -5.687], [6.022, 6.022, -4.256], [6.022, 2.007, -4.256], [2.007, 6.022, -4.256], [2.007, 2.007, -4.256], [0.0, 6.022, -2.844], [0.0, 2.007, -2.844], [4.015, 6.022, -2.844], [4.015, 2.007, -2.844], [0.0, 0.0, -1.422], [0.0, 4.015, -1.422], [4.015, 0.0, -1.422], [4.015, 4.015, -1.422], [6.022, 0.0, 0.0], [6.022, 4.015, 0.0], [2.007, 0.0, 0.0], [2.007, 4.015, 0.0], [6.022, 6.022, 1.411], [6.022, 2.007, 1.411], [2.007, 6.022, 1.411], [2.007, 2.007, 1.411], [0.0, 6.022, 2.822], [0.0, 2.007, 2.822], [4.015, 6.022, 2.822], [4.015, 2.007, 2.822], [0.0, 0.0, 4.245], [0.0, 4.015, 4.245], [4.015, 0.0, 4.245], [4.015, 4.015, 4.245], [6.022, 0.004, 5.658], [6.022, 4.021, 5.656], [2.007, 0.012, 5.649], [2.007, 4.025, 5.657], [2.005, 6.041, 7.062], [6.02, 6.025, 7.074], [2.005, 2.014, 7.065], [6.02, 2.015, 7.068], [0.007, 6.039, 8.475], [4.003, 6.039, 8.475], [0.002, 2.027, 8.469], [4.008, 2.026, 8.469], [4.094, 8.047, 9.886], [-0.091, 8.048, 9.886], [0.025, 4.036, 9.9], [3.981, 4.036, 9.899], [6.016, 0.016, 11.406], [6.017, 4.078, 11.366], [2.005, 3.997, 11.446], [2.0, 7.95, 11.349], [7.915, 2.074, 12.922], [4.112, 2.072, 12.921], [6.019, 7.814, 14.606], [4.064, 5.99, 13.153], [-0.07, 5.989, 13.147], [6.006, 3.991, 14.761], [1.981, 4.143, 14.802], [3.953, 3.907, 16.159], [0.019, 3.908, 16.177], [2.0, 8.105, 13.709], [5.997, 1.678, 16.623], [6.002, 6.069, 17.128], [1.989, 5.768, 17.718], [3.956, 8.062, 18.299], [8.044, 8.068, 18.303], [1.984, 1.428, 16.325], [5.997, 8.618, 19.591], [1.987, 8.63, 19.598], [3.989, 2.984, 19.418], [8.006, 2.981, 19.41], [4.005, 6.868, 21.19], [-0.032, 6.865, 21.176], [6.0, 4.524, 21.2], [1.983, 4.551, 21.091], [3.994, 3.984, 22.528], [8.003, 3.989, 22.514], [5.99, 1.658, 22.607], [1.99, 1.662, 22.608], [5.973, 5.687, 24.219], [2.003, 5.702, 24.196], [3.993, 8.03, 24.357], [7.999, 8.007, 24.302], [5.981, 8.558, 25.751], [1.998, 8.555, 25.743], [3.985, 2.884, 25.674], [8.005, 2.884, 25.614]]}}, {"contact_face": "(100)", "contact_strains_percent": [-5.7, -6.5], "area_angstrom2": 64.5, "formula": "Al16As38Ga16La24Si18", "electron_barrier_eV": 0.28, "hole_barrier_eV": 1.46, "interface_energy_J_per_m2": -0.61, "rough_electron_barriers_at_the_semiconductors_upper_and_lower_faces_from_the_field_in_its_middle_eV": [-0.02, 0.58], "k_mesh": [6, 2, 1], "largest_force_eV_per_angstrom": 0.142, "relaxation_settled": true, "thickest_mixed_layer_angstrom": 3.3, "contact_atoms": 42, "contact_atoms_over_3.6_angstrom_from_the_semiconductors": 27, "structure_from_the_learned_potential": {"lattice_angstrom": [[4.015, 4.015, 0.0], [-8.029, 8.029, 0.0], [2.173, -1.534, 40.962]], "species": ["Si", "Si", "Si", "Si", "Si", "Si", "La", "La", "La", "La", "La", "As", "As", "As", "As", "As", "Al", "Al", "Al", "Al", "As", "As", "As", "As", "Ga", "Ga", "Ga", "Ga", "As", "As", "As", "As", "Al", "Al", "Al", "Al", "As", "As", "As", "As", "Ga", "Ga", "Ga", "Ga", "As", "As", "As", "As", "Al", "Al", "Al", "Al", "As", "As", "As", "As", "Ga", "Ga", "Ga", "Ga", "As", "As", "As", "As", "Al", "Al", "Al", "Al", "As", "As", "As", "As", "Ga", "Ga", "Ga", "Ga", "La", "La", "As", "As", "As", "As", "La", "La", "As", "La", "La", "La", "Si", "Si", "Si", "Si", "Si", "Si", "La", "La", "La", "La", "La", "La", "Si", "Si", "Si", "Si", "Si", "Si", "La", "La", "La", "La", "La", "La"], "cartesian_positions_angstrom": [[2.96, 4.957, -16.026], [0.22, 7.678, -15.608], [-2.35, 10.243, -15.597], [-4.719, 10.717, -15.374], [0.695, 5.313, -15.376], [-2.108, 7.914, -15.102], [-1.206, 3.214, -14.093], [-6.839, 8.817, -14.078], [-4.074, 5.96, -13.311], [-3.972, 9.989, -12.494], [-0.032, 6.076, -12.488], [1.216, 3.13, -12.017], [2.825, 4.932, -12.012], [-2.009, 8.034, -11.42], [-5.763, 7.75, -11.4], [-2.265, 4.304, -11.406], [-6.212, 9.794, -10.017], [-1.817, 2.275, -10.014], [-2.103, 6.17, -9.837], [-1.91, 9.899, -9.833], [-4.087, 10.064, -8.649], [0.074, 6.002, -8.65], [0.001, 2.013, -8.44], [-4.013, 6.025, -8.368], [-4.059, 12.007, -7.101], [0.047, 4.061, -7.1], [-4.05, 8.102, -7.083], [0.039, 7.964, -7.083], [-2.005, 8.03, -5.694], [-6.055, 8.034, -5.68], [2.009, 4.015, -5.657], [-1.97, 4.01, -5.68], [-2.007, 6.022, -4.256], [-2.007, 10.037, -4.256], [2.007, 2.007, -4.256], [2.007, 6.022, -4.256], [0.0, 6.022, -2.844], [-4.015, 6.022, -2.844], [-4.015, 10.037, -2.844], [0.0, 2.007, -2.844], [0.0, 8.029, -1.422], [-4.015, 8.029, -1.422], [0.0, 0.0, -1.422], [0.0, 4.015, -1.422], [-2.007, 8.029, 0.0], [-6.022, 8.029, 0.0], [2.007, 4.015, 0.0], [-2.007, 4.015, 0.0], [-2.007, 6.022, 1.411], [-2.007, 10.037, 1.411], [2.007, 2.007, 1.411], [2.007, 6.022, 1.411], [0.0, 6.022, 2.822], [-4.015, 6.022, 2.822], [-4.015, 10.037, 2.822], [0.0, 2.007, 2.822], [0.0, 8.029, 4.245], [-4.015, 8.029, 4.245], [0.0, 0.0, 4.245], [0.0, 4.015, 4.245], [-2.001, 8.028, 5.729], [-6.02, 7.977, 5.641], [2.007, 4.022, 5.714], [-2.013, 4.018, 5.666], [-6.028, 9.96, 7.007], [-2.029, 5.985, 7.096], [-2.025, 2.058, 7.096], [-5.995, 6.05, 7.121], [0.032, 2.069, 8.485], [-4.051, 10.047, 8.487], [-0.035, 6.133, 8.559], [-3.994, 6.133, 8.639], [3.3, 4.078, 9.709], [0.775, 4.129, 9.732], [-3.205, 8.226, 9.928], [-0.688, 8.182, 9.965], [-6.038, 9.589, 11.119], [-1.986, 5.665, 11.139], [-3.974, 11.595, 12.0], [0.014, 3.692, 12.093], [0.014, 7.804, 12.379], [-3.777, 7.911, 12.447], [2.092, 5.666, 12.977], [-5.738, 6.053, 13.546], [0.529, 0.634, 14.537], [-2.12, 6.72, 14.848], [-4.822, 9.676, 14.93], [0.349, 3.802, 15.21], [-4.194, 4.732, 16.238], [-1.754, 1.953, 16.305], [-6.828, 7.445, 16.494], [-2.49, 9.087, 16.751], [0.016, 6.413, 16.918], [2.753, 3.736, 17.063], [0.769, 1.765, 18.317], [-1.906, 4.41, 18.281], [-4.434, 7.136, 18.227], [-3.842, 10.463, 19.397], [1.435, 5.15, 19.41], [-1.206, 7.822, 19.367], [-5.885, 8.436, 20.747], [-0.576, 3.122, 20.781], [-3.215, 5.735, 20.754], [1.752, 2.75, 21.27], [-0.907, 5.441, 21.331], [-3.554, 8.057, 21.274], [-0.29, 0.764, 22.636], [-2.956, 3.373, 22.701], [-5.551, 6.017, 22.645], [-4.9, 9.446, 23.632], [0.369, 4.072, 23.851], [-2.259, 6.686, 23.868]]}, "structure_relaxed_in_r2scan": {"lattice_angstrom": [[4.015, 4.015, 0.0], [-8.029, 8.029, 0.0], [2.233, -1.535, 41.185]], "species": ["Si", "Si", "Si", "Si", "Si", "Si", "La", "La", "La", "La", "La", "As", "As", "As", "As", "As", "Al", "Al", "Al", "Al", "As", "As", "As", "As", "Ga", "Ga", "Ga", "Ga", "As", "As", "As", "As", "Al", "Al", "Al", "Al", "As", "As", "As", "As", "Ga", "Ga", "Ga", "Ga", "As", "As", "As", "As", "Al", "Al", "Al", "Al", "As", "As", "As", "As", "Ga", "Ga", "Ga", "Ga", "As", "As", "As", "As", "Al", "Al", "Al", "Al", "As", "As", "As", "As", "Ga", "Ga", "Ga", "Ga", "La", "La", "As", "As", "As", "As", "La", "La", "As", "La", "La", "La", "Si", "Si", "Si", "Si", "Si", "Si", "La", "La", "La", "La", "La", "La", "Si", "Si", "Si", "Si", "Si", "Si", "La", "La", "La", "La", "La", "La"], "cartesian_positions_angstrom": [[2.977, 4.955, -16.031], [0.215, 7.69, -15.64], [-2.352, 10.212, -15.615], [-4.725, 10.668, -15.437], [0.678, 5.316, -15.436], [-2.139, 7.859, -15.119], [-1.206, 3.239, -14.116], [-6.807, 8.786, -14.103], [-4.075, 5.946, -13.375], [-3.941, 9.98, -12.514], [-0.053, 6.091, -12.522], [1.22, 3.102, -12.001], [2.829, 4.954, -11.995], [-2.008, 8.03, -11.357], [-5.731, 7.736, -11.357], [-2.291, 4.317, -11.363], [-6.218, 9.754, -10.008], [-1.812, 2.3, -10.013], [-2.133, 6.165, -9.817], [-1.879, 9.898, -9.815], [-4.081, 10.053, -8.638], [0.068, 6.013, -8.639], [-0.001, 2.013, -8.421], [-4.013, 6.026, -8.314], [-4.063, 11.999, -7.109], [0.051, 4.068, -7.107], [-4.052, 8.109, -7.072], [0.04, 7.956, -7.072], [-2.006, 8.03, -5.672], [-6.062, 8.036, -5.666], [2.009, 4.015, -5.644], [-1.966, 4.009, -5.666], [-2.007, 6.022, -4.256], [-2.007, 10.037, -4.256], [2.007, 2.007, -4.256], [2.007, 6.022, -4.256], [0.0, 6.022, -2.844], [-4.015, 6.022, -2.844], [-4.015, 10.037, -2.844], [0.0, 2.007, -2.844], [0.0, 8.029, -1.422], [-4.015, 8.029, -1.422], [0.0, 0.0, -1.422], [0.0, 4.015, -1.422], [-2.007, 8.029, 0.0], [-6.022, 8.029, 0.0], [2.007, 4.015, 0.0], [-2.007, 4.015, 0.0], [-2.007, 6.022, 1.411], [-2.007, 10.037, 1.411], [2.007, 2.007, 1.411], [2.007, 6.022, 1.411], [0.0, 6.022, 2.822], [-4.015, 6.022, 2.822], [-4.015, 10.037, 2.822], [0.0, 2.007, 2.822], [0.0, 8.029, 4.245], [-4.015, 8.029, 4.245], [0.0, 0.0, 4.245], [0.0, 4.015, 4.245], [-2.003, 8.028, 5.706], [-6.027, 7.985, 5.623], [2.004, 4.022, 5.694], [-2.016, 4.014, 5.65], [-6.055, 9.961, 7.004], [-2.025, 5.982, 7.082], [-2.022, 2.051, 7.094], [-6.013, 6.048, 7.1], [0.015, 2.057, 8.476], [-4.067, 10.045, 8.416], [-0.036, 6.142, 8.518], [-4.007, 6.157, 8.586], [3.273, 4.046, 9.638], [0.765, 4.119, 9.67], [-3.274, 8.264, 9.911], [-0.729, 8.213, 9.876], [-6.13, 9.615, 11.335], [-2.033, 5.718, 11.095], [-4.042, 11.606, 11.904], [-0.001, 3.82, 12.041], [-0.014, 7.87, 12.265], [-3.767, 7.934, 12.397], [2.096, 5.745, 13.059], [-5.794, 6.102, 13.612], [0.591, 0.679, 14.436], [-2.062, 6.687, 14.814], [-4.78, 9.617, 15.012], [0.47, 3.799, 15.185], [-4.107, 4.739, 16.216], [-1.64, 1.973, 16.367], [-6.78, 7.436, 16.512], [-2.41, 9.052, 16.769], [0.091, 6.415, 16.884], [2.832, 3.713, 17.083], [0.845, 1.781, 18.377], [-1.776, 4.427, 18.295], [-4.373, 7.173, 18.224], [-3.754, 10.417, 19.456], [1.554, 5.172, 19.492], [-1.114, 7.846, 19.4], [-5.87, 8.392, 20.869], [-0.519, 3.125, 20.888], [-3.142, 5.701, 20.851], [1.829, 2.738, 21.367], [-0.811, 5.47, 21.416], [-3.5, 8.028, 21.372], [-0.276, 0.74, 22.782], [-2.885, 3.364, 22.884], [-5.512, 5.944, 22.783], [-4.877, 9.389, 23.789], [0.391, 4.02, 24.027], [-2.246, 6.6, 24.033]]}}], "notes_on_the_results": {"notes": ["in cells 1, 2 and 3 the two interfaces together are rich in the semiconductor's anions, as the search could choose among a face's endings and add atoms; a real contact with fewer to draw on could have another barrier", "at electron barriers under 0.18 eV the Fermi level is inside r²SCAN's own conduction band, whose electrons may hold the barrier up", "in 2 of its 3 cells the two crystals have mixed, so the interface isn't abrupt: the barrier there is that of the mixed layer found, and not of the contact's own crystal and face, and the interface energy includes the heat of that reaction, as far as this thin cell and short search let it go", "the search could add or remove atoms at the chemical potentials given, as if from a reservoir, and the interface energy includes what that gained; had the two crystals been their only source, with pure elements left over or the alloy's proportions shifted, the same cells would give 0.31 J/m², or less if those elements reacted in turn", "along (001) this ordered alloy is a stack of pure planes, and the search tried only three of each face's four endings, so which parent compound's layer meets the contact, and a surplus of up to a plane, may come from that limit or from only a slight preference"]}, "run_times": ["structure search with the learned potential PET-MAD, 3 runs (112 to 174 atoms): 508 to 802 s each on 16 vCPUs (AMD EPYC).", "r²SCAN relaxation in our DFT code, 3 runs (112 to 174 atoms): 259 to 498 s each on 16 vCPUs (AMD EPYC).", "r²SCAN single point in our DFT code (174 atoms): 551 s on 60 vCPUs (Intel Xeon).", "r²SCAN single point in our DFT code, 2 runs (112 atoms): 170 to 206 s each on 16 vCPUs (AMD EPYC)."]}